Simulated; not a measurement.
{"formula": "Sr2IrPd3As4", "space_group": "P-4m2", "property": "magnetic moments under pressure", "method": {"name": "r²SCAN, from cells of slightly less and more volume with the shape and atoms relaxed, at 0 K", "program": "dft", "known_error": "In our tests of r²SCAN on three strongly magnetic metals, the net moment's fall with pressure was within 12% of the measured one in two of them, but three times too small in YFe₂, and in 29 crystals whose d ln m/d ln V was 1 or more, another meta-GGA found no magnetic order in half, and typically differed by a factor of two in the rest."}, "notes": ["The values leave out spin–orbit coupling."], "caution": "Some of these results are doubtful; see the notes after them.", "values": {"log_moment_slope_with_log_volume": null, "hydrostatic_bulk_modulus_GPa": 95.7}, "structure": {"cell": {"a": 4.424, "c": 10.078}, "sites": [["Sr", "2g", 0, 0.5, 0.2546], ["Ir", "1a", 0, 0, 0], ["Pd", "1b", 0.5, 0.5, 0], ["Pd", "2g", 0, 0.5, 0.6249], ["As", "1c", 0.5, 0.5, 0.5], ["As", "1d", 0, 0, 0.5], ["As", "2g", 0, 0.5, 0.8755]], "relaxed_in": "r²SCAN", "starting_structure": "a calculated one from the Alexandria database"}, "ground_state": {"method": "r²SCAN", "program": "dft", "energy_above_hull_meV_per_atom": 96, "magnetic_order": "ferromagnetic", "kind_of_order_is_decided_in_this_method": false}, "notes_on_the_results": {"notes": ["With 2% less and more volume (steps of 0.02 in ln V), and the shape and atoms relaxed, in the same magnetic order, the pressure changes by +1.94 and −1.88 GPa, which is a bulk modulus of 95.7 GPa. Each 1% of volume changes a by 0.49% and c by 0.02%.", "The moments are too weak for a slope, at 0.023 μB per atom. From the squeezed cell to the stretched one, the integral of the spin density's size is 0.000, 0.023 and 0.028 μB per atom.", "Its elastic constants didn't settle whether the structure is mechanically stable, and these results are for it with its symmetry kept.", "The remaining notes are on the crystal's structure and ground state.", "The magnetic order is undecided, since the lowest states are too close to rank with confidence. DFT often gives a metal weak moments that the real one lacks, so this one's may not be real.", "The moments vanish in a run with spin–orbit coupling, so the magnetic order that is given may exist only without it."]}, "run_times": {"this_property": ["r²SCAN relaxation in a fixed cell, 9 runs (10 atoms, 432 k-points, spin-polarised): from 43 s (2 steps) to 2.3 min (3 steps) on 16 vCPUs (Intel Xeon), summing to 13 min."]}}